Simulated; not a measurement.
{"formula": "Mn3CrO8", "space_group": "R-3m", "property": "magnetic ground state among collinear orders", "method": {"name": "r²SCAN+U+rVV10 (U = 1.7 eV on Mn and 1 eV on Cr)", "program": "dft", "known_error": "On oxides and halides with a U in our tests, it told rightly whether a magnet has a net moment or is an antiferromagnet in 158 of 184, missed measured ordered moments by 0.3 μB on average, and gave an order to 10 of 11 that really have none. Its competing phases and elements may have used any of our builds. Put on one zero, their energies agreed within 0.13 meV per atom in nine of ten, but about one magnetic run in fifty ended in another state."}, "notes": ["The moments are spins alone, and a site's is that within a sphere whose radius is about 0.4 of its atom's shortest bond.", "A label such as O1 counts that element's sites, in the structure's order.", "In our tests on oxides, the gap in r²SCAN with a U missed measured ones by 0.5 eV on average, and was about as often too wide as too narrow."], "caution": "Some of these results are doubtful; see the notes after them.", "values": {"magnetic_order": "ferromagnetic", "kind_of_order_is_decided_in_this_method": false, "net_moment_μB_per_formula_unit": 11.0, "magnetisation_T": 1.02, "site_moments_μB": {"Mn": 2.71, "Cr": 1.79, "O1": -0.06, "O2": -0.05}, "list_of_orders": [{"order": "spins opposed in none of the Mn–Mn pairs at 2.87 Å, none of the Cr–Mn pairs at 2.87 Å and all of the Mn–Mn pairs at 4.70 Å", "energy_meV_per_magnetic_atom": -0.2}, {"order": "parallel spins", "energy_meV_per_magnetic_atom": 0}, {"order": "spins opposed in 1/3 of the Mn–Mn pairs at 2.87 Å, 1/3 of the Cr–Mn pairs at 2.87 Å and 1/3 of the Mn–Mn pairs at 4.70 Å", "energy_meV_per_magnetic_atom": 22}, {"order": "Cr opposed to Mn (spins opposed in none of the Mn–Mn pairs at 2.87 Å, all of the Cr–Mn pairs at 2.87 Å and none of the Mn–Mn pairs at 4.70 Å)", "energy_meV_per_magnetic_atom": 41}]}, "structure": {"cell": {"a": 5.744, "c": 13.197}, "sites": [["Mn", "9d", 0.5, 0, 0.5], ["Cr", "3b", 0, 0, 0.5], ["O", "6c", 0, 0, 0.2384], ["O", "18h", 0.1659, 0.8341, 0.0955]], "relaxed_in": "r²SCAN+U+rVV10 (U = 1.7 eV on Mn and 1 eV on Cr)", "starting_structure": "a calculated one from the Alexandria database"}, "ground_state": {"method": "r²SCAN+U+rVV10", "program": "dft", "energy_above_hull_meV_per_atom": 119}, "notes_on_the_results": {"notes": ["By their coarse meshes of k-points, the list's energies can be several meV off.", "Another structure of this formula, one from the Materials Project in space group P6_3mc, lies 44 meV per atom below the crystal.", "The magnetic order is undecided, since the lowest states are too close to rank with confidence. One of them has opposed spins and no net moment, and the values are for another.", "No state is clearly lower than this one, of those found from 16 collinear starts. The list's distances and energies, per Mn or Cr atom, are from rougher runs with fewer k-points, on the structure relaxed from parallel spins. With the two compared states relaxed and with the full k-points, the best other state lies 0.2 meV per Mn or Cr atom lower. That is so slight that parallel spins are shown by convention. The gap depends on the order: in r²SCAN+U+rVV10 and on the same k-points, another state, with opposed spins and no net moment, has a gap that is 0.10 eV wider. The list leaves out further states, from +34 up.", "The electrons with a U may settle in several states, and this is the lowest that a search found in this cell."]}}